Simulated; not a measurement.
{"formula": "Au2RuF8", "space_group": "P-1", "property": "Mössbauer parameters", "of": {"nucleus": "197Au"}, "method": {"name": "r²SCAN+rVV10", "program": "dft", "known_error": "Those of linear gold(I) were 11 to 38% too small, and those of square-planar gold(III) up to 1.9 mm/s off, most of all where the measured one is near zero. These runs use the DFT code's usual PAW data, as the ground state did."}, "notes": ["The hyperfine field rests on the calculated magnetic order, leaves out its orbital and dipolar parts, which can be as large, and isn't given as a value. It has hardly been tested at this nucleus, and may be several times off.", "Spin–orbit coupling is left out, which can move the gradients at and beside Au. In our tests it moved some heavy elements' by next to nothing, and Bi's in Bi₂Se₃ by over half.", "The gradients are those of the magnetic state, whose order, uneven filling of the orbitals or slight distortion can give a site a gradient or an asymmetry that the structure's symmetry forbids.", "The line was fitted to shifts from −1.47 to +2.45 mm/s, so one outside that range may be further off.", "The remaining notes are on the crystal's structure and ground state.", "Without a U, r²SCAN+rVV10 can turn an insulating oxide or halide with moments into a metal.", "The magnetic orders were compared without spin–orbit coupling, which is strong on Ru, and can change which is lowest.", "r²SCAN+rVV10 can give a metal moments that are too large, or that the real one lacks, and can choose the wrong order."], "caution": "The crystal's structure or ground state is in some doubt; see the notes after the results.", "structure": {"cell": {"a": 5.43, "b": 6.144, "c": 5.459, "alpha": 98.36, "beta": 67.56, "gamma": 110.95}, "sites": [["Au", "2i", 0.2384, 0.5901, 0.5324], ["Ru", "1a", 0, 0, 0], ["F", "2i", 0.171, 0.9025, 0.6408], ["F", "2i", 0.2913, 0.2862, 0.941], ["F", "2i", 0.2026, 0.8658, 0.1029], ["F", "2i", 0.3446, 0.3051, 0.4172]], "relaxed_in": "r²SCAN+rVV10", "starting_structure": "a calculated one from the Alexandria database"}, "values": {"sites": {"Au": {"isomer_shift_mm_per_s": null, "quadrupole_splitting_mm_per_s": -1.16, "Vzz_1e21_V_per_m2": -10.4, "asymmetry": 0.54, "Vzz_axis": "at 87° to its shortest bond (to F)", "contact_hyperfine_field_T": null}}}, "ground_state": {"method": "r²SCAN+rVV10", "program": "dft", "energy_above_hull_meV_per_atom": 47, "magnetic_order": "antiferromagnetic"}, "notes_on_the_results": {"notes": ["The parameters are for atoms at rest. Velocities are for the γ ray of 77.3 keV. The splitting has the sign of eQVzz, for the ground level's tabulated quadrupole moment Q of +547 mb (Stone, IAEA, INDC(NDS)-0833, 2021).", "At Au the isomer shift comes out as −2.12 mm/s.", "At Au the calculation gives a contact hyperfine field of size 87.5 T.", "By Löwdin's projections in the DFT code, Au's d orbitals hold 9.29 electrons, and dxy + dx²−y² − (dxz + dyz)/2 − dz² is −0.51, with z along the axis of Vzz. These counts move charge from anions to cations, so they compare only between sites with like neighbours, and to about 0.03 electron. A positive imbalance makes Vzz more positive, but uneven p orbitals, which aren't counted, often outweigh it.", "The isomer shift is against a source in Pt, from the density at the nucleus by a straight line that is fitted to the measured shifts of 12 sites. It misses those by nearly a fifth of their range, so the shift isn't given as a value.", "The remaining notes are on the crystal's structure and ground state.", "The crystal's relaxation moved far from the starting structure.", "Spin–orbit coupling takes the ground state's density of states at the Fermi level from 0.12 to 0.16 per eV per atom."]}, "run_times": {"this_property": ["r²SCAN+rVV10 single point with electric field gradients (22 atoms, 648 k-points, spin-polarised): 3.3 min on 16 vCPUs (Intel Xeon).", "r²SCAN+rVV10 single point with electric field gradients on a coarser k-mesh as a check (22 atoms, 280 k-points, spin-polarised): 1.7 min on 16 vCPUs (Intel Xeon).", "r²SCAN+rVV10 single point (22 atoms, 320 k-points, spin-polarised): 83 s on 16 vCPUs (AMD EPYC).", "Together these used 1.7 vCPU-hours."]}}